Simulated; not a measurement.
{"property": "energy of a planar fault", "host": "Ti", "host_structure": "hcp", "fault": "I1 stacking fault on (0 0 0 1)", "condition": "−2% of biaxial strain", "series": ["The I1 stacking fault on (0 0 0 1) in hcp Ti, by biaxial strain"], "definition": "The energy is the excess over the perfect crystal, for each unit of the fault's area. The strain lies in the fault's plane, and the crystal is free along the normal.", "method": "r²SCAN, with plane waves and PAW, in a periodic cell of 11 atoms with no vacuum, and one fault in its 26 Å. The stacking defines the structure, so none was searched for. The atoms and the cell relaxed along the normal, keeping the threefold symmetry. The plane waves faded out smoothly about a cutoff of 360 eV, with Gaussian smearing of 0.2 eV, and energies are taken to zero width. It was relaxed on 21×21×3 (generalised) k-points, and its energy is on 39×39×6 (generalised). The DFT code's search for lower electronic states ran on each final structure, and included magnetic ones. PBEsol, RPBE and LDA repeated it as single points on r²SCAN's structures, at 330, 330 and 330 eV. The structures were scaled by 0.989 for PBEsol, 1.011 for RPBE and 0.976 for LDA, which brings the pure host to that functional's own volume. There is no spin–orbit coupling, and no vibration or temperature. Neighbours are listed out to 3.51 Å, or to 1.22 times the nearest one's distance if that is more.", "known_errors": "Against measured intrinsic faults in eight fcc metals, three of them from compilations, the median error was 7% (11 mJ/m²) in r²SCAN, 9% in PBEsol and 21% in RPBE. Other stackings weren't checked, nor any hcp metal but Co. Cells half as long again moved 14 faults' energies by 1.2 mJ/m² (0.5%) on average, and at most by 9 (2.5%). A metal's expansion is an estimate, corrected by the finer mesh's stress and a guessed stiffness, and can differ by 0.05 Å from its relaxed structure's. The effect of strain or of carriers hasn't been checked against measurements.", "fault_energy_mJ_per_m2": {"r2SCAN": 179, "PBEsol": 178, "RPBE": 156, "LDA": 193}, "agreement": "The methods agree on the sign. They span 37, or 21% of their mean size.", "at_the_fault_r2SCAN": {"energy_for_each_cell_of_the_plane_meV": 79.9, "area_of_that_cell_ang2": 7.17, "on_the_coarser_mesh_mJ_per_m2": 179, "expansion_along_the_normal_ang": 0.04, "layers_by_cubic_or_hexagonal_stacking": "hhhhhchhhhh", "nearest_inequivalent_atoms": [{"element": "Ti", "height_ang": -4.74, "stacking": "hexagonal", "neighbours_ang": "3 Ti at 2.872, 6 Ti at 2.877, 3 Ti at 2.904"}, {"element": "Ti", "height_ang": -2.36, "stacking": "hexagonal", "neighbours_ang": "6 Ti at 2.877, 3 Ti at 2.885, 3 Ti at 2.904"}, {"element": "Ti", "height_ang": 0.0, "stacking": "cubic", "neighbours_ang": "6 Ti at 2.877, 6 Ti at 2.885"}]}, "perfect_crystal_r2SCAN": {"space_group": "P6_3/mmc (194)", "unstrained_cell_to_which_the_indices_refer": {"a_ang": 2.936, "b_ang": 2.936, "c_ang": 4.639, "alpha": 90.0, "beta": 90.0, "gamma": 120.0}, "bulk_modulus_at_fixed_shape_and_sites_GPa": 117, "stress_xx_yy_zz_GPa_tension_positive": [-4.6, -4.6, 0.0], "atoms": [{"element": "Ti", "neighbours_ang": "6 Ti at 2.877, 6 Ti at 2.883"}]}, "structure_r2SCAN": {"space_group": "R-3m (166)", "cell_ang": [[2.877, 0.0, 0.0], [1.439, 2.492, 0.0], [-1.439, 0.831, 25.955]], "atoms_ang": ["Ti 0.000 0.000 -0.021", "Ti 1.439 0.831 2.336", "Ti 1.439 2.492 4.696", "Ti 1.439 0.831 7.039", "Ti 1.439 2.492 9.421", "Ti 1.439 0.831 11.780", "Ti 0.000 1.661 14.139", "Ti 1.439 0.831 16.520", "Ti 0.000 1.661 18.863", "Ti 1.439 0.831 21.223", "Ti 0.000 1.661 23.580"]}, "run_times": ["r²SCAN relaxation of the perfect crystal, in the DFT code (2 atoms): 17 s on 8 vCPUs (AMD EPYC).", "r²SCAN relaxation of a fault, with single points of it and of the perfect crystal, in the DFT code (11 atoms): 646 s on 16 vCPUs (Intel Xeon).", "PBEsol search for the perfect crystal's volume, in the DFT code (2 atoms): 5 s on 8 vCPUs (AMD EPYC).", "PBEsol single points on r²SCAN's structures, in the DFT code (11 atoms): 133 s on 16 vCPUs (Intel Xeon 6975P-C).", "RPBE search for the perfect crystal's volume, in the DFT code (2 atoms): 7 s on 8 vCPUs (AMD EPYC).", "RPBE single points on r²SCAN's structures, in the DFT code (11 atoms): 123 s on 16 vCPUs (Intel Xeon 6975P-C).", "LDA search for the perfect crystal's volume, in the DFT code (2 atoms): 5 s on 8 vCPUs (AMD EPYC).", "LDA single points on r²SCAN's structures, in the DFT code (11 atoms): 68 s on 16 vCPUs (AMD EPYC)."]}